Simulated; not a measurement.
{"formula": "CdPdF4", "space_group": "I4/mcm", "property": "refractive index and optical absorption", "method": {"name": "r²SCAN by independent particles, moved to HSE06's gap, without excitons, local fields, phonons or spin–orbit coupling", "program": "dft", "known_error": "In our tests on 54 crystals with direct gaps over 1.2 eV, it missed the refractive index measured below the gap by 3% on average, while Abbe numbers were about a quarter too high, and absorption near the edge was often only half the measured."}, "notes": ["If this gap lies between the filled and the empty d levels of Pd, excitations within that shell can absorb light far below it.", "The onsets share the error of HSE06's gap. We have no test on such crystals, and in our tests on nine compounds of Pd, Pt or Ir without moments, none an oxide, fluoride or chloride, HSE06 missed the measured gap by 0.3 eV on average, either way.", "Coordinates of k are in the reciprocal axes of the conventional cell.", "The remaining notes are on the crystal's structure and ground state.", "In our tests on compounds of Rh, Ir, Pd, Pt or Au with oxygen or a halogen, the gap in r²SCAN was typically 30 to 50% narrower than HSE06's, which may itself be too wide."], "caution": "Some of these results are doubtful; see the notes after them.", "values": {"refractive_index_at_long_wavelengths": 1.7, "electronic_permittivity": 2.89, "refractive_index_at_589_nm": 1.73, "refractive_index_at_589_nm_by_polarisation": {"across c": 1.7, "along c": 1.78}, "birefringence_at_long_wavelengths": 0.072, "birefringence_at_589_nm": 0.082, "abbe_number": 37, "onset_of_direct_absorption_at_1_per_μm_eV": 3.51, "onset_above_band_gap_eV": 0.14, "onset_of_direct_absorption_at_10_per_μm_eV": 6.78, "direct_absorption_at_589_nm_per_μm": 0, "efficiency_of_an_ideal_solar_cell_0.5_μm_thick_by_direct_absorption_percent": 1.2}, "structure": {"cell": {"a": 5.459, "c": 10.535}, "sites": [["Cd", "4a", 0, 0, 0.25], ["Pd", "4d", 0, 0.5, 0], ["F", "16l", 0.1786, 0.6786, 0.1363]], "relaxed_in": "r²SCAN", "starting_structure": "a calculated one from the Open Quantum Materials Database"}, "ground_state": {"method": "r²SCAN", "program": "dft", "energy_above_hull_meV_per_atom": 25, "magnetic_order": "none"}, "notes_on_the_results": {"notes": ["Every transition is moved up by 1.92 eV, which makes the least direct gap 3.38 eV, as in HSE06. That is also its band gap, to within 0.02 eV.", "The transition across r²SCAN's least direct gap, at the zone-boundary point k = (0.5, 0.5, 0), is forbidden or nearly so: its Kane energy 2|p|²/m is under 0.01 eV. No transition at that point up to 3.0 eV higher has a mean Kane energy of 1 eV.", "Some polarisation reaches 1 per μm at 3.47 eV, and at 3.55 eV all of them do, a spread of 0.08 eV. By axis, it is first reached at 3.55 eV across c and 3.47 eV along c.", "Up to 10 eV, the mean ε₂, smoothed by 0.1 eV, has peaks of 0.37 at 3.7 eV, 0.22 at 4.5 eV and 4.2 at 7.5 eV.", "The shift exceeds the gap that it corrects, so the strength of the absorption near the edge is uncertain.", "Spin–orbit coupling, which is left out, narrows the band gap by 0.05 eV, and may move the onsets by as much."]}, "run_times": {"this_property": ["HSE06 single point with band energies (12 atoms, 5×5×5 k-mesh, bands at 4 k-points): 33 s on 16 vCPUs (Intel Xeon).", "r²SCAN single point with independent-particle optics (12 atoms, 5×5×5 k-mesh, 111 bands, k·p interpolation between the k-points): 70 s on 4 vCPUs (Intel Xeon).", "r²SCAN single point with independent-particle optics (12 atoms, 5×5×5 k-mesh, 1 k-point for the optics, 26 empty bands): 14 s on 4 vCPUs (Intel Xeon).", "Together these used 14 vCPU-minutes."]}}